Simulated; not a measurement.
{"formula": "MgPd2Ga2", "space_group": "P4/mbm", "property": "plasma frequency and Fermi velocity", "method": {"name": "r²SCAN", "program": "The DFT code and BoltzTraP2 26.3.1", "known_error": "In our tests on 28 metals, its plasma frequencies missed the measured ones by 13% in the median and were mostly too high, most of all in the magnets Fe and FeSn, at 1.7 and 2.6 times the measured."}, "notes": ["BoltzTraP2 interpolated the bands from 330 irreducible k-points. The sums over the Fermi surface are at 300 K, without spin–orbit coupling. The plasma frequency is Drude's, unscreened. All electrons are taken to have one mean free path λ, which isn't calculated. Correlations that make electrons heavier are left out."], "caution": "The crystal's structure or ground state is in some doubt; see the notes after the results.", "structure": {"cell": {"a": 7.227, "c": 2.998}, "sites": [["Mg", "2a", 0, 0, 0], ["Pd", "4h", 0.1707, 0.6707, 0.5], ["Ga", "4g", 0.3715, 0.8715, 0]], "relaxed_in": "r²SCAN", "starting_structure": "a calculated one from the Alexandria database"}, "values": {"plasma_frequency_eV": 5.17, "rms_fermi_velocity_1e5_m_per_s": 8.31, "resistivity_times_mean_free_path_1e-16_ohm_m2": 16.2, "lowest_plasma_frequency_eV": 5.16, "highest_plasma_frequency_eV": 5.18, "resistivity_times_mean_free_path_along_best_axis_1e-16_ohm_m2": 15.6, "resistivity_times_mean_free_path_along_worst_axis_1e-16_ohm_m2": 16.5}, "ground_state": {"method": "r²SCAN", "program": "dft", "energy_above_hull_meV_per_atom": 45, "magnetic_order": "none"}, "notes_on_the_results": {"notes": ["The plasma frequency is 5.18 eV in the ab plane and 5.16 along c, with a root mean square of 5.17. On their own k-mesh, these sums have 0.23 states per eV and atom at the Fermi level.", "The resistivity times λ is 16.5 × 10⁻¹⁶ Ω m² in the ab plane and 15.6 along c, with a harmonic mean of 16.2.", "The remaining notes are on the crystal's structure and ground state.", "Another structure of this formula, one from Alexandria in space group C2/c, lies 16 meV per atom below the crystal."]}, "run_times": {"this_property": ["r²SCAN single point with band energies (10 atoms, 288 k-points, bands at 60 k-points): 19 s on 4 vCPUs (Intel Xeon).", "r²SCAN single point with band energies, 4 runs (10 atoms, 288 k-points): from 11 s to 16 s (both of those: bands at 320 k-points) on 16 vCPUs (Intel Xeon), summing to 58 s.", "BoltzTraP2, band interpolation and Boltzmann transport, 3 runs (10 atoms, 6 bands): from 9 s (147 irreducible k-points) to 11 s (60 irreducible k-points) on 4 vCPUs (AMD EPYC), summing to 30 s.", "Together these used 19 vCPU-minutes."]}}